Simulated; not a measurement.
{"formula": "NbS3", "space_group": "P-1", "property": "point defect", "of": {"defect": "N on S's site", "site": ["S", "2i", 0.0352, 0.133, 0.837]}, "method": {"name": "HSE06 supercell at one k-point, with the atoms held where r²SCAN+rVV10 left them after a search in PBEsol, and corrected for its size", "program": "VASP 6.6.1, with our DFT code for the band gap and the permittivities, and pydefect 0.10.1 for the correction", "known_error": "Only two deep acceptors' levels were checked, which were 0.06 and 0.13 eV deeper than measured."}, "notes": ["Only the nearest neighbours are listed, so longer bonds may be left out."], "caution": "The crystal's structure or ground state is in some doubt; see the notes after the results.", "values": {"host_band_gap_eV": 1.09, "stable_charges": [1, 0, -1], "transition_levels": [{"charges": "+1/0", "above_valence_band_eV": 0.37, "below_conduction_band_eV": 0.72}, {"charges": "0/-1", "above_valence_band_eV": 0.85, "below_conduction_band_eV": 0.24}]}, "structure": {"cell": {"a": 4.995, "b": 6.755, "c": 9.184, "alpha": 90.07, "beta": 97.19, "gamma": 90.02}, "sites": [["Nb", "2i", 0.2137, 0.0973, 0.3447], ["Nb", "2i", 0.2166, 0.6492, 0.3537], ["S", "2i", 0.0244, 0.6229, 0.8127], ["S", "2i", 0.0352, 0.133, 0.837], ["S", "2i", 0.26, 0.3661, 0.544], ["S", "2i", 0.2651, 0.8856, 0.5633], ["S", "2i", 0.3661, 0.8678, 0.1564], ["S", "2i", 0.3779, 0.3764, 0.1857]], "relaxed_in": "r²SCAN+rVV10", "starting_structure": "a calculated one from the Materials Project"}, "ground_state": {"method": "r²SCAN+rVV10", "program": "our DFT code", "energy_above_hull_meV_per_atom": 21, "magnetic_order": "none"}, "notes_on_the_results": {"notes": ["Charges from +1 to −1 were calculated, in a supercell of 64 atoms whose images lie 11.4 Å apart. There, at one mean-value k-point, away from Γ, VASP relaxed eleven defect structures with PBEsol, and then, with r²SCAN+rVV10, the best at each charge that the defect held. A relaxation stops, often at its first step in the second functional, once it is predicted to gain under 4 meV more in the first or 8 meV in the second, and that gain is counted. One that runs out of steps may have up to 50 meV left. The size correction (after Kumagai and Oba) uses a static permittivity of 6.5 to 13.2 by axis. Of three sites it is on the one that is lowest at a charge of −1, by 0.29 and 0.60 eV in PBEsol. Its other charges were started only there, and on another site its levels may differ. Of the six sites that S has, only three were calculated.", "VASP then ran HSE06 on three of the defect's structures and on the perfect cell, with the atoms held. Those are the states that were stable in r²SCAN or might become so, and the hybrid hasn't tested any other charge. The valence-band top is the perfect cell's highest level, moved by r²SCAN's step from its k-point to the true top, and the gap of 1.1 eV is HSE06's by our DFT code.", "As the Fermi level rises through the gap, the defect's charge goes from +1 to 0, then −1. (+1/0) lies 0.37 eV above the valence-band top and 0.72 eV below the conduction-band bottom. (0/−1) lies 0.85 eV above the valence-band top and 0.24 eV below the conduction-band bottom.", "Counting from the valence-band top, the study from r²SCAN+rVV10's energies, in the same gap, has (+1/0) at 0.50 eV; (0/−1) at 0.92 eV.", "At a charge of −1, it has 1 S at 1.69 Å, where S had 1 S at 2.01 Å, and lies 0.5 Å off the site. At a charge of 0, with one unpaired electron and 83% of the atoms' spin on two Nb, it has 1 S at 1.71 Å, where S had 1 S at 2.01 Å, and lies 0.6 Å off the site. At a charge of +1, it has 1 S at 1.72 Å, where S had 1 S at 2.01 Å, and lies 0.7 Å off the site.", "The remaining notes are on the crystal's structure and ground state.", "The crystal lies 21 meV per atom above another structure of this formula, one from the Materials Project in space group P2_1/m.", "In r²SCAN+rVV10, a gap as narrow as this crystal's is often half the real one, or less."]}, "run_times": {"this_property": ["Our DFT code, r²SCAN single point, 2 runs (16 atoms): 10 s (36 k-points) and 17 s (128 k-points) on 4 vCPUs.", "Our DFT code, r²SCAN single point with band energies, 2 runs (16 atoms, 84 k-points): 8 s (bands at 76 k-points) and 23 s (bands at 230 k-points) on 16 vCPUs.", "Our DFT code, r²SCAN single point with band energies, 3 runs (16 atoms): from 12 s (84 k-points, bands at 30 k-points) to 19 s (84 k-points, bands at 15 k-points) on 4 vCPUs, summing to 49 s.", "Our DFT code, HSE06 single point with band energies (16 atoms, 64 k-points, bands at 5 k-points): 87 s on 32 vCPUs (AMD EPYC).", "Our DFT code, r²SCAN DFPT Γ-point phonons, permittivity and Born charges with their ground state (16 atoms, 128 k-points, further k-points of its own for the field's response): 3.3 min on 16 vCPUs (AMD EPYC).", "pydefect, finite-size charge corrections, 12 runs: 2 to 3 s each on 4 vCPUs, summing to 25 s.", "Its runs, timed or not, include those on the perfect crystal, and the semilocal search for the defect's structures."]}}